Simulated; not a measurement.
{"formula": "BeSnAsP", "space_group": "I2_12_12_1", "property": "surface energy and band edges", "of": {"face": "(1 1 0)", "terminations": ["As, with BeSn at 0.22 Å beneath it as cut", "P, with BeSn at 0.19 Å beneath it as cut"]}, "method": {"name": "r²SCAN on a slab, with HSE06 for the band edges that are marked so", "program": "dft", "known_error": "In our tests on ten faces, ionisation energies were on average 0.4 eV off in HSE06 and 0.8 in r²SCAN, and up to 1.1 and 1.7 too low (MgO), and seven faces' affinities 0.3 and 0.4 eV off on average, and up to 0.9 and 1.2; the surface energy is untested."}, "notes": ["The band edges are the crystal's own, and leave out the face's states in the gap, which either side may hold.", "The cut breaks 2.3 Be–As (2.27 Å), 2.3 Be–P (2.20 Å), 2.3 Sn–As (2.59 Å) and 2.3 Sn–P (2.54 Å) bonds per nm², for the two new faces together.", "The slab's two sides differ, so its energy and stress are their means, and any pair of numbers is in the order of the terminations.", "The slab is bare and stoichiometric. A learned potential (PET-OMat) chose its cut and starting positions, from which r²SCAN relaxed it, with its middle held. A reconstruction may have been missed.", "The values leave out spin–orbit coupling."], "values": {"mean_surface_energy_J_per_m2": 0.9, "ionisation_energy_eV": [5.15, 5.17], "electron_affinity_eV": [4.16, 4.18], "ionisation_energy_hse06_eV": [5.33, 5.35], "electron_affinity_hse06_eV": [3.95, 3.97], "empty_surface_states_below_conduction_bottom_eV": 0.45, "mean_tensile_surface_stress_averaged_over_directions_N_per_m": 0.5, "outer_atoms_move_out_from_slab_middle_A": [{"As": 0.12}, {"P": 0.01}]}, "structure": {"cell": {"a": 5.509, "b": 5.508, "c": 11.087}, "sites": [["Be", "4c", 0, 0.25, 0.1321], ["Sn", "4c", 0, 0.25, 0.6268], ["As", "4b", 0.25, 0.443, 0], ["P", "4a", 0.2026, 0, 0.25]], "relaxed_in": "r²SCAN", "starting_structure": "a calculated one from the Open Quantum Materials Database", "slab": {"atoms": 40, "thickness_A": 19.5, "surface_cell": {"a": 6.77, "b": 6.77, "gamma": 109.8}}}, "ground_state": {"method": "r²SCAN", "program": "dft", "energy_above_hull_meV_per_atom": 8, "magnetic_order": "none"}, "notes_on_the_results": {"notes": ["The remaining notes are on the crystal's structure and ground state.", "At its size, the gap in r²SCAN is typically 20 to 40% too narrow, by our tests, and can be under half the real one."]}, "run_times": {"this_property": ["The learned potential PET-OMat, first guess at the structure, which DFT may not use (8 atoms): 11 s on 4 vCPUs (AMD EPYC).", "The learned potential PET-OMat, screening and relaxations of candidate slabs, 3 runs (at most 128 atoms): from 67 s (1 face) to 7.4 min (14 faces) on 16 vCPUs (AMD EPYC), summing to 9.9 min.", "r²SCAN relaxation in a fixed cell, 6 runs (cell with vacuum): from 23 s (32 atoms, 8 k-points, 4 steps) to 57 s (64 atoms, 8 k-points, 5 steps) on 16 vCPUs (AMD EPYC), summing to 4.0 min.", "r²SCAN single point, 15 runs: from 11 s (48 atoms, 6 k-points, cell with vacuum) to 91 s (64 atoms, 49 k-points, cell with vacuum) on 16 vCPUs (AMD EPYC), summing to 9.9 min.", "r²SCAN single point, 4 runs: from 19 s (8 atoms, 225 k-points) to 35 s (32 atoms, 6 k-points, cell with vacuum) on 4 vCPUs (AMD EPYC), summing to 1.8 min.", "r²SCAN single point with band energies, 3 runs (cell with vacuum): from 62 s (48 atoms, 18 k-points, bands at 18 k-points) to 2.1 min (64 atoms, 18 k-points, bands at 18 k-points) on 16 vCPUs (AMD EPYC), summing to 4.2 min.", "r²SCAN single point with band energies, 2 runs (8 atoms, bands at 1 k-point): 11 s (5×5×5 k-mesh) and 11 s (128 k-points) on 4 vCPUs (AMD EPYC).", "HSE06 single point with band energies (8 atoms, 5×5×5 k-mesh, bands at 4 k-points): 24 s on 16 vCPUs (AMD EPYC).", "HSE06 single point, 3 runs (cell with vacuum): from 54 s (24 atoms, 9 k-points) to 1.9 min (48 atoms, 6 k-points) on 16 vCPUs (AMD EPYC), summing to 4.0 min.", "Together these used 8.8 vCPU-hours.", "These runs were for 4 cuts of its faces together."]}}